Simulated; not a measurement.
{"formula": "CaAlSn", "space_group": "Pnma", "property": "relaxed structure and formation energy", "method": {"name": "r²SCAN", "program": "dft", "known_error": "On alloys and other crystals with few anions or none in our tests, it missed measured formation enthalpies by 0.05 eV per atom and volumes by 1.5% on average. Its competing phases and elements may have used any of our builds. Put on one zero, their energies agreed within 0.13 meV per atom in nine of ten, but about one magnetic run in fifty ended in another state."}, "notes": ["A learned potential took the relaxation's first steps, and DFT finished it. No distortion of lower symmetry was looked for, except any that an order of spins or orbitals brings, so the crystal may be unstable against one.", "The values with spin–orbit coupling rest on a further run, with no atom moved. All the others leave it out.", "The hull is built from a list of measured and predicted phases of these elements, in the same method. Most of those were relaxed by a learned potential and then loosely by DFT, which in a few left the potential's cell as it was.", "The states at the Fermi level are averaged over about 0.1 eV.", "The formation energy is relative to fcc Ca, fcc Al and grey Sn.", "r²SCAN puts grey tin, the reference for Sn, about 0.1 eV per atom too far below white tin, the metal (against the real difference in Mehl et al., arXiv:2010.07168). So a metal's formation energy can be about 0.1 eV too high for each Sn atom, as our fit to measured intermetallics also finds, with a wide scatter. That changes its energy above the hull only where elemental Sn is a competing phase."], "structure": {"cell": {"a": 7.392, "b": 4.56, "c": 8.917}, "sites": [["Ca", "4c", 0.0111, 0.25, 0.1841], ["Al", "4c", 0.1675, 0.25, 0.5836], ["Sn", "4c", 0.2851, 0.25, 0.9014]], "relaxed_in": "r²SCAN", "before_relaxation": {"source": "a calculated one from the Alexandria database", "space_group": "Pnma", "cell": {"a": 7.349, "b": 4.629, "c": 8.926}, "sites": [["Ca", "4c", 0.0091, 0.25, 0.1855], ["Al", "4c", 0.1726, 0.25, 0.584], ["Sn", "4c", 0.2862, 0.25, 0.9021]]}}, "values": {"formation_energy_eV_per_atom": -0.433, "energy_above_hull_meV_per_atom": 70, "cohesive_energy_eV_per_atom": 3.41, "band_gap_eV": 0.0, "states_at_fermi_level_per_eV_per_atom": 0.39, "unenhanced_sommerfeld_coefficient_mJ_per_K2_per_mol_of_atoms": 0.91, "density_g_per_cm3": 4.11, "volume_Å3_per_atom": 25.04, "magnetic_order": "none", "formation_energy_with_spin_orbit_eV_per_atom": -0.433, "band_gap_with_spin_orbit_eV": 0.0, "states_at_fermi_level_with_spin_orbit_per_eV_per_atom": 0.39, "dimensions_of_bonding": 3, "is_polar": false, "nearest_neighbours_Å": {"Al–Sn": 2.82, "Ca–Sn": 3.23}, "neighbours": {"Ca": "5 Sn (1 at 3.23, 2 at 3.25 and 2 at 3.35 Å), 6 Al at 3.35 to 3.75 Å and 2 Ca at 3.88 Å", "Al": "4 Sn (2 at 2.82, 1 at 2.83 and 1 at 2.96 Å), 6 Ca at 3.35 to 3.75 Å and 2 Al at 3.68 Å", "Sn": "4 Al (2 at 2.82, 1 at 2.83 and 1 at 2.96 Å) and 5 Ca (1 at 3.23, 2 at 3.25 and 2 at 3.35 Å)"}, "lowest_mixture_of_other_formulas": [{"formula": "Ca3Al2Sn3", "space_group": "Pnma", "share_of_atoms": 0.889, "formation_energy_eV_per_atom": -0.566, "structure_is_by_analogy": true}, {"formula": "Al", "share_of_atoms": 0.111}], "energy_above_that_mixture_meV_per_atom": 70}, "notes_on_the_results": {"notes": ["Another structure of this formula, one built by analogy with a form of CaGaSn, in space group P6_3/mmc, lies 59 meV per atom below the crystal. That structure has a formation energy of −0.492 eV per atom and 25.9 Å³ per atom, and is listed with 12 atoms in its primitive cell. On its own mesh of k-points, that structure's gap is zero in r²SCAN.", "No lower state came from starting with parallel or opposed spins."]}, "run_times": {"relaxation_and_ground_state": ["The learned potential PET-MAD, first guess at the structure, which DFT may not use (12 atoms): 13 s on 4 vCPUs (AMD EPYC).", "r²SCAN single point, 6 runs (12 atoms): from 21 s (108 k-points, light settings) to 61 s (108 k-points, spin-polarised, light settings) on 4 vCPUs (Intel Xeon), summing to 4.1 min.", "r²SCAN single point, 4 runs: from 6 s (12 atoms, 108 k-points, spin-polarised, light settings) to 13 s (24 atoms, 54 k-points, spin-polarised, light settings) on 16 vCPUs (AMD EPYC), summing to 42 s.", "r²SCAN relaxation, 2 runs (12 atoms): 14 s (320 k-points, 4 steps) and 15 s (144 k-points, 7 steps) on 16 vCPUs (AMD EPYC).", "r²SCAN single point with band energies (12 atoms, 144 k-points, bands at 158 k-points): 9 s on 16 vCPUs (AMD EPYC).", "r²SCAN single point with density of states (12 atoms, 72 k-points, 576-point k-mesh for the density of states): 12 s on 16 vCPUs (AMD EPYC).", "r²SCAN+SOC single point with density of states (12 atoms, 72 k-points, 576-point k-mesh for the density of states): 36 s on 16 vCPUs (Intel Xeon).", "Together these used 52 vCPU-minutes."]}}